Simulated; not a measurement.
{"formula": "CdSb", "space_group": "Pbca", "property": "relaxed structure and ground state", "method": {"name": "AM05", "program": "VASP 6.6.1", "in_general": "The crystal is relaxed with density functional theory in VASP, a plane-wave PAW code, using AM05, a GGA functional, with spin. DFT starts from a learned potential's guess (PET-MAD or PET-OMat) where that lies near the starting structure, and from the starting structure too where the guess goes far. A few collinear magnetic orders are tried wherever a moment survives, and the relaxation keeps the starting symmetry unless such an order lowers it. All this is at 0 K, for perfectly ordered crystals, without zero-point energy, spin–orbit coupling, a Hubbard U or long-range dispersion forces. VASP gives the energies, forces and stresses, and our own optimiser moves the atoms and the cell, with the stress corrected for the finite cutoff."}, "structure": {"cell": {"a": 6.464, "b": 8.248, "c": 8.59}, "sites": [["Cd", "8c", 0.0468, 0.118, 0.1335], ["Sb", "8c", 0.1386, 0.5758, 0.8962]], "relaxed_in": "AM05", "starting_structure": "a measured one from the Crystallography Open Database", "before_relaxation": {"space_group": "Pbca", "cell": {"a": 6.471, "b": 8.253, "c": 8.526}, "sites": [["Cd", "8c", 0.044, 0.119, 0.128], ["Sb", "8c", 0.136, 0.572, 0.892]]}}, "values": {"volume_Å3_per_atom": 28.63, "density_g_per_cm3": 6.79, "formation_energy_eV_per_atom": -0.019, "band_gap_eV": 0.0, "magnetic_order": "none"}, "measured": ["Measured at an unlisted temperature: a = 6.471 Å, b = 8.253 Å and c = 8.526 Å (Wyckoff, Crystal Structures, volume 1, 1963; COD 9008881). The relaxed volume is 0.6% larger. In the measured cell, the relaxed fractional coordinates put every atom within 0.06 Å of its measured place."], "notes_on_the_results": {"notes": ["Relaxed CdSb: space group Pbca, 16 atoms in the primitive cell, 28.63 Å³ per atom, 6.79 g/cm³", "Neighbours: Cd has 4 Sb at 2.81 to 3.10 Å and 1 Cd at 3.07 Å. Sb has 4 Cd at 2.81 to 3.10 Å and 1 Sb at 2.82 Å.", "Formation energy: −0.019 eV per atom, from hcp Cd (space group P6_3/mmc) and rhombohedral Sb (space group R-3m).", "Magnetism: no moments survive from a start with parallel spins.", "Band gap (AM05): none, or under 0.05 eV, as the valence and conduction bands touch or nearly do. They are at most 0.04 eV apart, and the search goes no further. The density of states at the Fermi level, averaged over about 0.1 eV, is under 0.02 per eV per atom."]}, "run_times": {"this_calculation": ["VASP, AM05 single point, 3 runs (16 atoms): from 78 s (3×3×3 k-mesh, spin-polarised, light settings) to 2.9 min (64 k-points) on 32 vCPUs, summing to 5.8 min.", "The learned potential PET-OMat, finite-difference Hessian to precondition DFT's relaxation (16 atoms): 15 s on 4 vCPUs (AMD EPYC).", "VASP, AM05 relaxation (16 atoms, 24 k-points, 4 steps): 4.5 min on 32 vCPUs (AMD EPYC).", "VASP, AM05 single point with band energies (16 atoms, 54 k-points, bands at 406 k-points): 31 min on 32 vCPUs (AMD EPYC).", "Together these used 22 vCPU-hours."]}}